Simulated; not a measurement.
{"formula": "BaNb2O4", "space_group": "Pbcm", "property": "electronic permittivity and Born charges", "method": {"name": "HSE06 perturbation theory, with the ions held, on the structure from r²SCAN", "program": "dft", "known_error": "In our tests of HSE06 on 19 crystals without moments, the electronic permittivity was typically 2% from the measured one, and at worst 35% too low."}, "notes": ["The indices and the reflectance, at normal incidence, hold well below the gap and above the vibrations, and the polarisability is by Clausius and Mossotti's relation. A single permittivity is a mean over directions, and the single index and the reflectance follow from the mean electronic permittivity. The principal indices are listed lowest first, and the birefringence is their spread.", "Tensors have x along a and y in the plane of a and b, and a Born tensor is that of the atom at its site's listed position, with a row for each direction of the field. An element's sites are numbered in the structure's order.", "The structure's stability wasn't tested in HSE06."], "caution": "Some of these results are doubtful; see the notes after them.", "values": {"electronic_permittivity": 7.96, "refractive_index": 2.82, "principal_refractive_indices": [2.149, 3.097, 3.109], "birefringence": 0.96, "reflectance_below_the_gap": 0.227, "electronic_polarisability_Å3_per_formula_unit": 16.7, "electronic_permittivity_tensor": [[9.67, 0, 0], [0, 4.62, 0], [0, 0, 9.59]], "born_charges_e": [{"site": "Ba", "mean": 3.08, "tensor": [[2.17, -0.01, 0], [0.03, 5.04, 0], [0, 0, 2.04]]}, {"site": "Nb1", "mean": 2.08, "tensor": [[2.42, 0, 0], [0, 1.24, 0.23], [0, 0.31, 2.57]]}, {"site": "Nb2", "mean": 2.07, "tensor": [[2.58, -0.13, 0], [-0.09, 1.19, 0], [0, 0, 2.44]]}, {"site": "O1", "mean": -1.82, "tensor": [[-1.88, 0.28, 0], [0.29, -1.8, 0], [0, 0, -1.78]]}, {"site": "O2", "mean": -1.78, "tensor": [[-1.9, 0.44, 0], [0.29, -1.79, 0], [0, 0, -1.65]]}, {"site": "O3", "mean": -1.82, "tensor": [[-1.7, -0.02, 0.08], [-0.01, -1.94, 0.04], [0.11, 0.04, -1.81]]}]}, "structure": {"cell": {"a": 5.12, "b": 13.248, "c": 5.907}, "sites": [["Ba", "4d", 0.2085, 0.0038, 0.25], ["Nb", "4c", 0.3481, 0.25, 0], ["Nb", "4d", 0.1533, 0.748, 0.25], ["O", "4d", 0.4815, 0.6519, 0.25], ["O", "4d", 0.4882, 0.8451, 0.25], ["O", "8e", 0.0127, 0.1513, 0.5045]], "relaxed_in": "r²SCAN", "starting_structure": "a guess, made by putting other elements into another crystal's structure, and relaxing or resizing it with learned potentials"}, "ground_state": {"method": "r²SCAN", "program": "dft", "energy_above_hull_meV_per_atom": 44, "magnetic_order": "none"}, "notes_on_the_results": {"notes": ["Those differ slightly, which adds to the error of any difference between the runs, and can by itself fail a check.", "The field's k-mesh was a little too coarse. So HSE06's response is corrected by two thirds of the change that r²SCAN shows from that mesh to a converged one, since HSE06's electronic permittivity changed by about that share in our tests. Uncorrected, the mean electronic permittivity is 7.85.", "Where the gap without exact exchange is narrow or closed, as it is here, HSE06's electronic permittivity can be far off.", "The remaining notes are on the crystal's structure and ground state.", "At its size, the gap in r²SCAN is typically 20 to 40% too narrow, by our tests, and can be under half the real one."]}, "run_times": {"this_property": ["HSE06 single point (28 atoms, 24 k-points): 35 s on 16 vCPUs (AMD EPYC).", "HSE06 DFPT permittivity and Born charges with their ground state (28 atoms, 24 k-points): 28 min on 32 vCPUs (AMD EPYC).", "r²SCAN DFPT permittivity and Born charges with their ground state (28 atoms, 24 k-points): 3.0 min on 16 vCPUs (AMD EPYC).", "r²SCAN DFPT permittivity and Born charges with their ground state (28 atoms, 60 k-points, further k-points of its own for the field's response): 1.7 min on 16 vCPUs (Intel Xeon).", "Together these used 16 vCPU-hours."]}}